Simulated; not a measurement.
{"formula": "Cs3Bi(PO4)2", "space_group": "P-3m1", "property": "Bader charges", "method": {"name": "r²SCAN, with Bader's analysis of the density", "program": "our DFT code", "known_error": "In our tests on over 100 crystals, our DFT code's and VASP's mean charges of an element differed by 0.01 e in the median, and by about 0.3 e at most, in perchlorates, where our DFT code's match a calculation with all the electrons."}, "notes": ["A Bader charge is not an oxidation state: in a salt it's usually smaller, and in an alloy it also counts how the atoms share the space.", "Our own script averages the atoms' charges, and gives any maximum of the density on a bond between two like atoms of a non-metal or metalloid to those atoms.", "The values leave out spin–orbit coupling.", "The remaining notes are on the crystal's structure and ground state.", "With spin–orbit coupling a gap in r²SCAN is usually too narrow, so it needn't be nearer the real one than the gap without."], "structure": {"cell": {"a": 5.862, "c": 8.64}, "sites": [["Cs", "1a", 0, 0, 0], ["Cs", "2d", "1/3", "2/3", 0.2316], ["Bi", "1b", 0, 0, 0.5], ["P", "2d", "1/3", "2/3", 0.7167], ["O", "2d", "1/3", "2/3", 0.893], ["O", "6i", 0.1888, 0.8112, 0.6571]], "relaxed_in": "r²SCAN", "starting_structure": "a calculated one, made by putting other elements into a structure from the Materials Project or the Crystallography Open Database and relaxing it with the learned potential PET-OMat"}, "values": {"mean_charges_e": {"Cs": 0.88, "Bi": 2.19, "P": 3.84, "O": -1.56}, "mean_basin_volumes_Å3": {"Cs": 33.0, "Bi": 17.5, "P": 2.8, "O": 16.9}}, "ground_state": {"method": "r²SCAN", "program": "our DFT code", "energy_above_hull_meV_per_atom": 17, "magnetic_order": "none"}, "notes_on_the_results": {"notes": ["The remaining notes are on the crystal's structure and ground state.", "The crystal lies 17 meV per atom above another structure of this formula, one built by analogy with a form of Cs₃GdP₂O₈, in space group P2_1.", "Without spin–orbit coupling, a wide gap in r²SCAN of an oxide of Bi is typically within about 10% of the measured edge of absorption."]}, "run_times": {"this_property": ["Our DFT code, r²SCAN single point with Bader charges (14 atoms, 240 k-points): 28 s on 4 vCPUs (Intel Xeon)."]}}